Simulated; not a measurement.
{"material": "Fm-3m Pd(111) on Pm-3m Cu₃Au(111)", "family": "joints between two conductors", "design": {"substrate": "Cu3Au", "film": "Pd", "fit": 1}, "method": "One abrupt interface between two stoichiometric slabs in vacuum, at 0 K, with the film strained to the substrate. Indices are on the axes of each space group's standard setting. Each crystal was relaxed beforehand in r²SCAN+rVV10 in VASP. The learned potential PET-MAD ranked its faces and endings, and with D3 chose the arrangement, and but for magnetic metals and some other magnets set the film's thinning and inner displacements and each slab's far face, which DFT holds as they are. r²SCAN+rVV10 in our DFT code (PAW, 480 eV, dipole correction) relaxed up to 6 Å on each side of the interface, and the same atoms of each slab alone, for up to three pairs of endings. The values are those of the pair with the highest work of separation less the cost of its two cuts, which is the potential's less what the bare slabs gain in DFT.", "check_against_measurements": {"summary": "The works were compared with published values for 30 pairs. The 6 pairs of solid elements, whose values rest on estimated surface energies, were 0.27 J/m² off (root mean square), but the 24 of a metal on a carbide, nitride or boride, mostly measured as liquid drops and then raised by 28% (the median by which the solid metals' calculated surface energies exceed their liquids' measured surface tensions), were 1.3 J/m² too high on average, and their differences hardly beat predicting none (1.15 against 1.26 J/m²). The work functions of 41 faces, nearly all of elements, were 0.31 eV off, and 0.11 eV too low on average. Works between other compounds, and the distance, are unchecked. About a fifth of the library was added after this comparison: most of its magnets, ordered alloys and semimetals, every crystal of over 24 atoms, and those with Pr, Nd or a noble gas.", "properties": {"work of separation": {"bar": "missed, with an error in a change of 1.18 J/m², against a bar of 0.45 and 1.44 for predicting no change", "least_change_taken_as_resolved": "1.45 J/m²"}, "contact potential": {"bar": "missed, with an error in a change of 0.41 eV, against a bar of 0.30 and 0.82 for predicting no change", "least_change_taken_as_resolved": "0.45 eV"}}}, "warnings": ["Nothing tests how far the two crystals would react in time, or whether this interface could be grown. Other faces, endings or oxygen contents can give very different values."], "substrate": {"formula": "Cu3Au", "space_group": "Pm-3m", "lattice_lengths_A": [3.726, 3.726, 3.726], "face": "(111)", "cells_in_the_ending": 1, "outer_planes_before_relaxing": "Cu₃Au, Cu₃Au at 2.2 Å", "on_the_relaxed_bare_face": "each element's outermost atom lies at a depth of 0.0 Å for Au and 0.1 Å for Cu", "bare_work_function_eV": 5.0}, "film": {"formula": "Pd", "space_group": "Fm-3m", "lattice_lengths_A": [3.897, 3.897, 3.897], "face": "(111)", "cells_in_the_ending": 1, "outer_planes_before_relaxing": "Pd, Pd at 2.3 Å", "note": "The lattice lengths are the unstrained crystal's, and the bare levels the strained film's.", "bare_work_function_eV": 5.41}, "fit": "4 cells of Pd(111) on 1 of Cu₃Au(111), with [1-10] along [10-1], in 24.0 Å² and 48 atoms; the film is strained by −4.4% and −4.4% in the plane and +4.6% along its normal", "values": {"work_of_separation_J_per_m2": 3.75, "shortest_distance_across_A": 2.62, "contact_potential_eV": 0.41}, "standard_errors": {}, "definitions": {"work_of_separation_J_per_m2": "The energy to part the interface into two relaxed slabs, with the film still strained.", "shortest_distance_across_A": "The shortest distance between an atom of the substrate and one of the film.", "contact_potential_eV": "The film's work function less the substrate's, on the bare faces that join."}, "search": ["the learned potential PET-MAD, with D3's dispersion, relaxed 32 placings, and has a work of separation of 4.03 J/m² for this one", "Cu₃Au ends, before relaxing and in one cell of its face, in Cu₃Au, Cu₃Au at 2.2 Å"], "other_endings": [], "bonding": "shortest distance across 2.62 Å (Pd–Cu, the film's atom first); contacts within 1.17 times their covalent radii and 0.7 Å of both atoms' shortest: Pd–Cu 37.4 per nm² at 2.62–2.68 Å, Pd–Au 12.5 per nm² at 2.76 Å", "structure": {"cell_A": [[5.269, 0.0, 0.0], [-2.635, 4.563, 0.0], [0.0, 0.0, 38.4]], "symbols": "Cu Cu Cu Au Cu Cu Cu Au Cu Cu Cu Au Cu Cu Cu Au Cu Cu Cu Au Cu Cu Cu Au Pd Pd Pd Pd Pd Pd Pd Pd Pd Pd Pd Pd Pd Pd Pd Pd Pd Pd Pd Pd Pd Pd Pd Pd", "substrate_atoms": 24, "positions_from_the_learned_potential_A": [[-1.36, 3.83, 6.99], [0.0, 1.47, 6.99], [1.36, 3.83, 6.99], [2.64, 1.52, 6.88], [3.94, 0.77, 9.08], [2.64, 3.03, 9.07], [1.33, 0.77, 9.07], [0.0, 3.04, 9.09], [1.32, 2.28, 11.21], [2.63, 0.0, 11.21], [3.95, 2.28, 11.21], [0.0, 0.0, 11.21], [-1.32, 3.8, 13.35], [-0.0, 1.52, 13.35], [1.32, 3.8, 13.35], [2.63, 1.52, 13.34], [3.94, 0.76, 15.48], [2.63, 3.02, 15.48], [1.32, 0.76, 15.47], [-0.0, 3.04, 15.5], [1.34, 2.26, 17.65], [2.62, 0.02, 17.65], [3.92, 2.25, 17.65], [2.63, 4.55, 17.54], [1.3, 2.26, 31.52], [2.62, 3.02, 29.17], [-1.34, 3.79, 26.84], [1.3, 2.27, 24.51], [2.62, 3.03, 22.18], [1.3, 3.79, 19.84], [3.93, 2.26, 31.52], [-0.02, 3.02, 29.17], [1.3, 3.79, 26.84], [3.93, 2.27, 24.51], [-0.01, 3.03, 22.18], [-1.32, 3.79, 19.84], [-0.02, 4.55, 31.52], [3.93, 0.74, 29.17], [-0.02, 1.51, 26.84], [-0.02, 4.55, 24.51], [3.94, 0.75, 22.18], [2.63, 1.51, 19.81], [2.62, 4.55, 31.52], [1.3, 0.74, 29.17], [2.61, 1.51, 26.84], [2.62, 4.55, 24.51], [1.3, 0.75, 22.18], [-0.01, 1.52, 19.84]], "relaxed_positions_A": [[-1.36, 3.83, 6.99], [0.0, 1.47, 6.99], [1.36, 3.83, 6.99], [2.64, 1.52, 6.88], [3.94, 0.77, 9.08], [2.64, 3.03, 9.07], [1.33, 0.77, 9.07], [0.0, 3.04, 9.09], [1.32, 2.28, 11.21], [2.63, 0.0, 11.21], [3.95, 2.28, 11.21], [0.0, 0.0, 11.21], [-1.33, 3.81, 13.35], [-0.01, 1.53, 13.35], [1.3, 3.8, 13.35], [2.62, 1.52, 13.34], [3.92, 0.78, 15.49], [2.61, 3.03, 15.49], [1.3, 0.78, 15.48], [-0.03, 3.05, 15.52], [1.32, 2.27, 17.65], [2.61, 0.03, 17.65], [3.91, 2.27, 17.65], [2.61, 4.57, 17.56], [1.37, 2.23, 31.58], [2.68, 2.99, 29.23], [-1.27, 3.76, 26.9], [1.31, 2.27, 24.55], [2.61, 3.04, 22.2], [1.29, 3.8, 19.85], [4.0, 2.23, 31.58], [0.05, 2.99, 29.23], [1.36, 3.76, 26.9], [3.95, 2.27, 24.55], [-0.02, 3.04, 22.2], [-1.33, 3.8, 19.85], [0.05, 4.51, 31.58], [4.0, 0.71, 29.23], [0.05, 1.47, 26.9], [-0.01, 4.55, 24.55], [3.93, 0.76, 22.2], [2.61, 1.52, 19.81], [2.68, 4.51, 31.58], [1.37, 0.71, 29.23], [2.68, 1.47, 26.9], [2.63, 4.55, 24.56], [1.3, 0.76, 22.2], [-0.02, 1.53, 19.85]], "largest_force_eV_per_A": 0.007}, "run_times": ["structure search with the learned potential PET-MAD and D3 (48 atoms): 104 s on 16 vCPUs (AMD EPYC).", "r²SCAN+rVV10 relaxation of a slab in our DFT code, 3 runs (24 to 48 atoms): 36 to 140 s each on 16 vCPUs (AMD EPYC, Intel Xeon).", "r²SCAN+rVV10 single point of a slab in our DFT code, 3 runs (24 to 48 atoms): 45 to 169 s each on 16 vCPUs (AMD EPYC, Intel Xeon)."]}